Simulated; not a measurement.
{"formula": "CsK2Cd2Cl7", "space_group": "I4/mmm", "property": "spin–orbit splittings at the band edges", "method": {"name": "r²SCAN with spin–orbit coupling", "program": "dft", "known_error": "In our tests on 11 semiconductors with no atom heavier than tellurium, r²SCAN's split-off energies were typically 5% under the measured ones (in Carrier and Wei, arXiv:cond-mat/0403409), while its gaps are usually too narrow, and its spin splittings have had only one test against measurement (Sakano et al., arXiv:1205.3005)."}, "notes": ["The bands, and so the gap, were made self-consistent with spin–orbit coupling, with no atom moved.", "The crystal has an inversion, which with time reversal keeps every level twofold, so no band's spins are split.", "Coordinates of k are in the reciprocal axes of the conventional cell.", "The remaining notes are on the crystal's structure and ground state.", "The gap of a halide in r²SCAN+rVV10 is typically 25 to 35% too narrow, by our tests."], "values": {"r²SCAN_gap_without_the_coupling_eV": 3.24, "r²SCAN_gap_with_the_coupling_eV": 3.24, "valence_top_at": "near k = (0.47, 0.17, 0.06)", "conduction_bottom_at": "Γ", "valence_spin_splitting_meV": 0, "valence_spin_splitting_coefficient_α_eV_Å": 0, "conduction_spin_splitting_meV": 0, "conduction_spin_splitting_coefficient_α_eV_Å": 0}, "structure": {"cell": {"a": 5.193, "c": 25.756}, "sites": [["Cs", "2a", 0, 0, 0], ["K", "4e", 0, 0, 0.1804], ["Cd", "4e", 0, 0, 0.3969], ["Cl", "2b", 0, 0, 0.5], ["Cl", "4e", 0, 0, 0.2982], ["Cl", "8g", 0, 0.5, 0.1002]], "relaxed_in": "r²SCAN+rVV10", "starting_structure": "a calculated one from the Alexandria database"}, "ground_state": {"method": "r²SCAN+rVV10", "program": "dft", "energy_above_hull_meV_per_atom": 25, "magnetic_order": "none"}, "notes_on_the_results": {"notes": ["Without the coupling, neither edge is a threefold level that lies clear of the other bands, so no split-off energy is given."]}, "run_times": {"this_property": ["r²SCAN single point, 2 runs (12 atoms): 10 s (100 k-points) and 11 s (25 k-points) on 4 vCPUs (Intel Xeon).", "r²SCAN single point with band energies, 3 runs (12 atoms, 25 k-points): from 7 s (bands at 10 k-points) to 17 s (bands at 32 k-points) on 4 vCPUs (Intel Xeon), summing to 36 s.", "r²SCAN+SOC single point with band energies (12 atoms, 25 k-points, with a search for the band edges over many further k-points): 20 min on 16 vCPUs (Intel Xeon).", "Together these used 5.3 vCPU-hours."]}}